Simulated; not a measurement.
{"formula": "Pd16S7", "space_group": "I-43m", "property": "dilute substitutional solute", "of": {"solute": "W"}, "method": {"name": "r²SCAN supercell, relaxed in a fixed cell and corrected for its strain", "program": "dft", "known_error": "In pure non-magnetic metals, plain r²SCAN missed 22 measured heats of solution by 0.13 eV on average and up to 0.5, 32 changes of volume by 0.6 Å³ and up to 3.8, with transition metals' the worst, and 18 bindings with a vacancy by 0.07 eV and up to 0.2, and all three heats at saturation were 0.3 to 0.7 eV too high; no compound was checked."}, "notes": ["One atom of W took the place of one of Pd or S in a supercell of 92 atoms that repeats every 12.7 Å, and the atoms were relaxed in the fixed cell. Each of four unlike sites was calculated.", "An element's sites are numbered in the order in which the structure lists them."], "values": {"replaces": "Pd", "site": ["Pd", "8c", 0.1159, 0.1159, 0.1159], "heat_of_solution_from_its_element_eV": 0.37, "chemical_potential_of_the_replaced_atom_for_that_heat_from_its_element_eV": -0.08, "heat_of_solution_at_saturation_eV": 1.32, "change_of_volume_Å3_per_solute_atom": 1.4}, "structure": {"cell": {"a": 8.986}, "sites": [["Pd", "8c", 0.1159, 0.1159, 0.1159], ["Pd", "24g", 0.1692, 0.1692, 0.4175], ["S", "6b", 0, 0.5, 0.5], ["S", "8c", 0.3438, 0.3438, 0.3438]], "relaxed_in": "r²SCAN", "starting_structure": "a measured one from the Crystallography Open Database"}, "ground_state": {"method": "r²SCAN", "program": "dft", "energy_above_hull_meV_per_atom": 0, "magnetic_order": "none"}, "notes_on_the_results": {"notes": ["Its heat of solution on Pd1 is 0.37 eV, counted from bcc W (space group Im-3m). That is for the growth of the host that favours the solute most, with a chemical potential, counted from the element at 0 K, of −0.08 eV for Pd, in equilibrium with solid PdS from the Materials Project. The heat would be 1.02 eV on Pd2, 2.08 eV on S1 and 2.41 eV on S2, in the growth that favours each. So those differences needn't be site preferences. The W prefers the site of Pd1 to that of S1 by 1.75 eV where the host is grown poorest in Pd, and the site of Pd1 to that of S1 by 1.69 eV where it is poorest in S. At saturation the heat on Pd1 is 1.32 eV, with chemical potentials, counted from the elements at 0 K, of −0.93 eV for W and −0.06 eV for Pd, in equilibrium with solid Pd₃S from the Materials Project and solid WS₂ from the Materials Project. The higher the heat at saturation, the less dissolves.", "With the W on Pd1, relaxing moves the nearest atoms: 3 S by 0.06 Å inwards; 6 Pd by up to 0.20 Å inwards. The W ends 0.23 Å off the site, and as nearest neighbours has 3 S at 2.36 Å and 6 Pd at 2.76 to 2.78 Å. By the cell's stress and the host's bulk modulus, each atom of W would swell the crystal by 1.4 Å³, or 9% of a mean atom's volume. The W has next to no moment.", "On Pd2 the W would change the volume by +2.3 Å³, and has 2 S at 2.31 to 2.36 Å and 3 Pd at 2.53 to 2.72 Å. On S1 it would change the volume by +7.0 Å³, ends 1.56 Å off the site, and has 1 S at 2.40 Å and 8 Pd at 2.50 to 2.69 Å. On S2 it would change the volume by +9.4 Å³, and has 6 Pd at 2.37 to 2.52 Å.", "No site between the atoms was calculated. Each cell was relaxed again after the W had been pushed 0.3 Å off its place, so that no symmetry could hold it. That lowered the cell's energy by 0.98 eV for the lone W on S1, and the results above are for that form. A lower form may still have been missed. Zero-point motion and the entropy of vibrations are left out."]}, "run_times": {"this_property": ["Choice of a supercell: 2 s on 16 vCPUs (Intel Xeon).", "r²SCAN single point (23 atoms, 500 k-points): 47 s on 4 vCPUs (AMD EPYC 9R45).", "r²SCAN single point, 12 runs: from 19 s (23 atoms, 500 k-points) to 8.1 min (92 atoms, 5×5×5 k-mesh) on 16 vCPUs (AMD EPYC), summing to 36 min.", "r²SCAN relaxation in a fixed cell, 13 runs (92 atoms, 16 k-points): from 49 s (4 steps) to 8.1 min (14 steps) on 16 vCPUs (AMD EPYC), summing to 31 min.", "Together these used 18 vCPU-hours.", "Its runs, timed or not, include those on the perfect crystal, but not any shared ones behind its elements' energies and its competing phases."]}}